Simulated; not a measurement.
{"formula": "Co5O8", "space_group": "C2", "property": "relaxed structure and formation energy", "method": {"name": "r²SCAN+U (U = 2.3 eV on Co)", "program": "dft", "known_error": "On oxides and halides with a U in our tests, it missed measured formation enthalpies by 0.03 eV per atom and volumes by 1% on average. Its competing phases and elements may have used any of our builds. Put on one zero, their energies agreed within 0.13 meV per atom in nine of ten, but about one magnetic run in fifty ended in another state."}, "notes": ["A learned potential took the relaxation's first steps, and DFT finished it. No distortion of lower symmetry was looked for, except any that an order of spins or orbitals brings, so the crystal may be unstable against one.", "The hull is built from a list of measured and predicted phases of these elements, in the same method. Most of those were relaxed by a learned potential and then loosely by DFT, which in a few left the potential's cell as it was.", "The energies of the metals with a U, and of O₂, F₂ and Cl₂, each have a shift that is fitted to measured formation enthalpies.", "A label such as Co1 counts that element's sites, in the structure's order.", "The formation energy is relative to Co's fitted energy and O₂'s fitted energy.", "Its gap is called direct or indirect in the zone of the magnetic cell, which is twice as large as the crystal's primitive cell and folds its bands.", "In our tests on oxides, the gap in r²SCAN with a U missed measured ones by 0.5 eV on average, and was about as often too wide as too narrow.", "r²SCAN+U can choose the wrong magnetic order, or give one to a crystal that really has none.", "With a U, an order of the d orbitals can distort a crystal far more than it really does."], "caution": "Some of these results are doubtful; see the notes after them.", "values": {"formation_energy_eV_per_atom": -1.076, "energy_above_hull_meV_per_atom": 98, "band_gap_eV": 1.29, "gap_is_direct": false, "least_direct_gap_eV": 1.38, "density_g_per_cm3": 5.46, "volume_Å3_per_atom": 9.9, "magnetic_order": "antiferromagnetic", "kind_of_order_is_decided_in_this_method": true, "net_moment_μB_per_formula_unit": 0.0, "dimensions_of_bonding": 3, "is_polar": true, "nearest_neighbours_Å": {"Co–O": 1.83}, "neighbours": {"Co1": "4 O (2 at 1.92 and 2 at 1.93 Å) [CoO₄ tetrahedron]", "Co2 and Co3": "6 O at 1.83 to 1.94 Å [CoO₆ octahedron, angles 82 to 98°]", "O1 and O4": "3 Co at 1.83 to 1.90 Å", "O2 and O3": "4 Co at 1.90 to 1.94 Å"}, "shortest_distances_of_other_pairs_Å": {"Co–Co": 2.75}, "lowest_mixture_of_other_formulas": [{"formula": "Co3O4", "space_group": "Fd-3m", "share_of_atoms": 0.897, "formation_energy_eV_per_atom": -1.309, "structure_is_from": "the Materials Project"}, {"formula": "O2", "share_of_atoms": 0.103}], "energy_above_that_mixture_meV_per_atom": 98}, "structure": {"cell": {"a": 7.953, "b": 7.945, "c": 5.691, "beta": 134.31}, "sites": [["Co", "2a", 0, 0, 0], ["Co", "4c", 0.0007, 0.3803, 0.2468], ["Co", "4c", 0.2453, 0.625, 0.2454], ["O", "4c", 0.0001, 0.6181, 0.2165], ["O", "4c", 0.0007, 0.1388, 0.2792], ["O", "4c", 0.2214, 0.3629, 0.7165], ["O", "4c", 0.2207, 0.3958, 0.2125]], "relaxed_in": "r²SCAN+U (U = 2.3 eV on Co)", "before_relaxation": {"source": "a calculated one from the Materials Project", "space_group": "F-43m", "cell": {"a": 7.952}, "sites": [["Co", "4a", 0, 0, 0], ["Co", "16e", 0.3773, 0.3773, 0.3773], ["O", "16e", 0.1357, 0.1357, 0.1357], ["O", "16e", 0.6098, 0.6098, 0.6098]]}}, "notes_on_the_results": {"notes": ["The crystal's relaxation began in space group F-43m with 13 atoms in the primitive cell, and didn't keep that symmetry.", "Through its 4 O, Co1 shares corners with 12 Co (Co–O–Co 118 to 122°). Through their 6 O, Co2 and Co3 each share edges with 6 Co, and corners with 3 Co (Co–O–Co 118 to 122°).", "Another structure of this formula, one built by analogy with a form of Mn₅O₈, in space group C2/m, lies 8 meV per atom above the crystal.", "Occupations of the d shells' natural orbitals, out of 1 for each spin, with U = 2.3 eV on Co: Co1, majority 0.99 × 3, 0.98 × 2 and minority 0.98, 0.97, 0.11 × 2, 0.10; Co3, majority 1.00 × 2, 0.99, 0.57, 0.55 and minority 0.99 × 2, 0.50, 0.33, 0.17; Co2, 0.99 × 3, 0.35, 0.33 in both spins.", "The electrons with a U may settle in several states, and this is the lowest that a search found in this cell. The orbitals with a U have less symmetry than the starting structure, and the atoms were free to follow."]}, "run_times": {"relaxation_and_ground_state": ["r²SCAN+U single point, 2 runs (13 atoms, 4×4×4 k-mesh, spin-polarised): 35 s to 13 min each on 4 vCPUs (AMD EPYC).", "r²SCAN+U search for the lowest filling of the orbitals, 5 runs (spin-polarised, light settings): from 4.9 min (26 atoms, 16 k-points) to 34 min (13 atoms, 16 k-points) on 4 vCPUs (Intel Xeon), summing to 84 min.", "r²SCAN+U single point, 56 runs: from 6 s (13 atoms, 48 k-points, light settings) to 5.1 min (26 atoms, 32 k-points, spin-polarised, light settings) on 4 vCPUs, summing to 47 min.", "r²SCAN+U single point, 4 runs (spin-polarised): from 13 s (26 atoms, 24 k-points, light settings) to 79 s (26 atoms, 150 k-points) on 16 vCPUs, summing to 2.8 min.", "r²SCAN+U relaxation, 11 runs: from 20 s (13 atoms, 4×4×4 k-mesh, 10 steps) to 3.4 min (13 atoms, 300 k-points, spin-polarised, 7 steps) on 4 vCPUs, summing to 15 min.", "r²SCAN+U relaxation, 3 runs (spin-polarised): from 74 s (13 atoms, 300 k-points, 2 steps) to 2.2 min (26 atoms, 150 k-points, 8 steps) on 16 vCPUs, summing to 4.9 min.", "r²SCAN+U single point with band energies, 2 runs (26 atoms, 150 k-points, spin-polarised): 50 s (bands at 49 k-points) and 67 s (bands at 78 k-points) on 16 vCPUs (AMD EPYC).", "Together these used 13 vCPU-hours."]}}